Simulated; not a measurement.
{"formula": "CaPd4ZnGa2", "space_group": "R-3m", "property": "plasma frequency and Fermi velocity", "method": {"name": "r²SCAN", "program": "The DFT code and BoltzTraP2 26.3.1", "known_error": "In our tests on 28 metals, its plasma frequencies missed the measured ones by 13% in the median and were mostly too high, most of all in the magnets Fe and FeSn, at 1.7 and 2.6 times the measured."}, "notes": ["BoltzTraP2 interpolated the bands from 1248 irreducible k-points. The sums over the Fermi surface are at 300 K, without spin–orbit coupling. The plasma frequency is Drude's, unscreened. All electrons are taken to have one mean free path λ, which isn't calculated. Correlations that make electrons heavier are left out."], "values": {"plasma_frequency_eV": 5.66, "rms_fermi_velocity_1e5_m_per_s": 7.54, "resistivity_times_mean_free_path_1e-16_ohm_m2": 12.4, "lowest_plasma_frequency_eV": 4.49, "highest_plasma_frequency_eV": 6.17, "resistivity_times_mean_free_path_along_best_axis_1e-16_ohm_m2": 10.5, "resistivity_times_mean_free_path_along_worst_axis_1e-16_ohm_m2": 19.4}, "structure": {"cell": {"a": 4.305, "c": 25.128}, "sites": [["Ca", "3a", 0, 0, 0], ["Pd", "6c", 0, 0, 0.131], ["Pd", "6c", 0, 0, 0.4026], ["Zn", "3b", 0, 0, 0.5], ["Ga", "6c", 0, 0, 0.2411]], "relaxed_in": "r²SCAN", "starting_structure": "a calculated one from the Alexandria database"}, "ground_state": {"method": "r²SCAN", "program": "dft", "energy_above_hull_meV_per_atom": 108, "magnetic_order": "none"}, "notes_on_the_results": {"notes": ["The plasma frequency is 6.17 eV in the ab plane and 4.49 along c, with a root mean square of 5.66. On their own k-mesh, these sums have 0.36 states per eV and atom at the Fermi level.", "The resistivity times λ is 10.5 × 10⁻¹⁶ Ω m² in the ab plane and 19.4 along c, with a harmonic mean of 12.4."]}, "run_times": {"this_property": ["r²SCAN single point with band energies (8 atoms, 392 k-points, bands at 66 k-points): 16 s on 4 vCPUs (AMD EPYC).", "r²SCAN single point with band energies, 6 runs (8 atoms, 392 k-points): from 9 s (bands at 169 k-points) to 25 s (bands at 1,248 k-points) on 16 vCPUs (AMD EPYC), summing to 85 s.", "BoltzTraP2, band interpolation and Boltzmann transport, 4 runs (8 atoms, 4 bands): from 10 s (66 irreducible k-points) to 15 s (1,248 irreducible k-points) on 4 vCPUs (AMD EPYC), summing to 47 s.", "Together these used 27 vCPU-minutes."]}}